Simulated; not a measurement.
{"formula": "VMoCo6", "space_group": "P-6m2", "property": "electric field gradients and quadrupole couplings", "method": {"name": "r²SCAN", "program": "dft", "known_error": "In our tests on 74 crystals, none a known magnet or with a U, 83 quadrupole couplings lay typically 10% from the measured ones, but small ones can be far off, and in four salts with nearly degenerate d orbitals Fe's Mössbauer splittings were mostly 1.6 to 3 times too large."}, "notes": ["The gradients are for atoms at rest. Vzz is the tensor's principal value of largest size. A coupling is the size of eQVzz/h, for the isotope's tabulated quadrupole moment Q (Stone, IAEA, INDC(NDS)-0833, 2021). A site's number counts its element's sites in the structure's order.", "The gradients are those of the magnetic state, whose order, uneven filling of the orbitals or slight distortion can give a site a gradient or an asymmetry that the structure's symmetry forbids. Where it makes a site's atoms differ, the largest is given. An NQR line leaves out the hyperfine field of that order, which would split it.", "The remaining notes are on the crystal's structure and ground state.", "r²SCAN puts the magnetic metals Cr, Fe and Co too low in energy beside many of their compounds, so one that has been made can seem unstable, most of all where that element is among its competing phases.", "r²SCAN can give a metal moments that are too large, or that the real one lacks, and can choose the wrong order."], "caution": "Some of these results are doubtful; see the notes after them.", "structure": {"cell": {"a": 5.024, "c": 4.037}, "sites": [["V", "1a", 0, 0, 0], ["Mo", "1d", "1/3", "2/3", 0.5], ["Co", "3j", 0.5047, 0.4953, 0], ["Co", "3k", 0.8306, 0.1694, 0.5]], "relaxed_in": "r²SCAN", "starting_structure": "a guess, made by putting other elements into a structure that a learned potential had relaxed, and scaling its cell"}, "values": {"sites": {"V": {"Vzz_1e21_V_per_m2": -0.95, "asymmetry": 0.0, "Vzz_axis": "along c", "isotope": "51V", "quadrupole_coupling_size_MHz": 1.19, "highest_NQR_line_MHz": 0.255}, "Mo": {"Vzz_1e21_V_per_m2": -2.51, "asymmetry": 0.0, "isotope": "95Mo", "quadrupole_coupling_size_MHz": 1.33, "highest_NQR_line_MHz": 0.4}, "Co1": {"Vzz_1e21_V_per_m2": -1.71, "asymmetry": 0.47, "isotope": "59Co", "quadrupole_coupling_size_MHz": 17.4, "highest_NQR_line_MHz": 3.64}, "Co2": {"Vzz_1e21_V_per_m2": 2.36, "asymmetry": 0.55, "isotope": "59Co", "quadrupole_coupling_size_MHz": 24.0, "highest_NQR_line_MHz": 4.98}}}, "ground_state": {"method": "r²SCAN", "program": "dft", "energy_above_hull_meV_per_atom": 92, "magnetic_order": "ferrimagnetic"}, "notes_on_the_results": {"notes": ["By Löwdin's projections, V's d orbitals hold 3.94 electrons, and dxy + dx²−y² − (dxz + dyz)/2 − dz² is −0.04, with z along the axis of Vzz. These counts move charge from anions to cations, so they compare only between sites with like neighbours, and to about 0.03 electron. A positive imbalance makes Vzz more positive, but uneven p orbitals, which aren't counted, often outweigh it.", "At Mo, Co1 and Co2, a coarser mesh of k-points may change the gradient by up to a quarter, or by 0.04 × 10²¹ V/m² where it is small."]}, "run_times": {"this_property": ["r²SCAN single point with electric field gradients, 2 runs (8 atoms, spin-polarised): 81 s (2,704 k-points) and 3.4 min (5,120 k-points) on 16 vCPUs (Intel Xeon).", "r²SCAN single point (8 atoms, 1,200 k-points, spin-polarised): 3.6 min on 4 vCPUs (Intel Xeon).", "Together these used 91 vCPU-minutes."]}}